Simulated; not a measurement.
{"material": "Pbam PbZrO₃(001), distorted by relaxation, on Fm-3m Ag(100)", "what": "A dielectric film's permittivity, and the inverse capacitance of its ideal interface, calculated in r²SCAN+rVV10", "check_against_measurements": "The interface capacitance from this method failed its check against measurements, so it is only an ideal, abrupt interface's and shouldn't be taken for a real device's. On six measured capacitors it did worse than guessing, being about 60 m²/F too low for two of amorphous Al₂O₃, for which sapphire stood in, and from 7 too low to 9 too high for the others. The permittivities were far better than guessing, but also missed the bars that were set beforehand: the static one through a few crystals with soft modes, and the electronic one narrowly.", "cell": {"method": "Both lattices are from r²SCAN+rVV10 in VASP, and the electrode is strained to fit the film. This is the pair's smallest fit, whose faces needn't be those that would grow. The learned potential PET-MAD, with D3's dispersion, relaxed 30 placings and chose the endings and how the two lie. r²SCAN+rVV10 in our DFT code then relaxed the stack to 0.01 eV/Å, within any symmetry that it nearly had, and with the electrode's last 3 Å held where that potential left it. The DFT runs have no spin. It wasn't searched for unstable modes, and nothing tests whether the two would react.", "film": {"bulk_lattice_lengths_A": [5.88, 11.804, 8.193], "atoms": 120, "thickness_between_outer_atoms_A": 23.0, "plane_at_the_interface_before_relaxing": "4 Zr and 4 O"}, "electrode": {"bulk_lattice_lengths_A": [4.083, 4.083, 4.083], "atoms": 40, "thickness_between_outer_atoms_A": 7.9, "plane_at_the_interface_before_relaxing": "8 Ag", "strain_in_the_plane": "+2.2% and +1.8%"}, "shortest_distance_across": "2.31 Å, from the electrode's Ag to the film's O"}, "warnings": ["Some of these results are doubtful; see the notes after them."], "definitions": "The permittivity is along the film's normal. For a film of thickness t, 1/C per area is t/(ε ε₀) plus this one interface's inverse capacitance, and a capacitor's other interface adds its own. t counts from where the film would begin if all its atoms had the density of its middle, and each Å by which that plane is moved into the film adds 11.29/ε m²/F. A negative value only means that the film acts thinner than t. The added oxide thickness is the same quantity in Å of SiO₂. The electrode's imperfect screening is included. A small part of that, the Fermi level's rise within its bands, was worked out from its levels outside the program. Here t counts from 1.23 Å above the electrode's highest atom. Our DFT code's own output counts t from the input's dielectric_boundary, midway between the two sides, and lacks that small part, so it prints another value.", "with_relaxed_ions": {"method": "r²SCAN+rVV10, on 5×2 k-points with 0.15 eV of Gaussian smearing. A charged sheet over the film draws in 3×10¹² electrons per cm², and the values come from a straight line through the potential's change in the film. The ions relax in its field, at 0 K, with the film free along its normal and in shear but clamped in its plane. Constant forces cancel those that the first relaxation left.", "program": "Our DFT code (PAW, 500 eV)", "known_error": "The permittivity was a median of 4% from measurements at room temperature, on 39 crystals, but four of the five measured above 30 came out 18 to 110% too high. The inverse capacitance failed its check, and in trials on about 40 stacks a thicker film, a tighter relaxation or an electrode's finer k-mesh moved it by up to 0.8 m²/F, but for one that then fell into another structure.", "warnings": ["Some of these results are doubtful; see the notes after them."], "why_null": "The film is too thin or uneven for one permittivity, which varies by 38% in its middle.", "errors_from_the_lines_bend_and_any_leak_alone": {"permittivity": 30.0, "inverse_capacitance_m2_per_F": 0.6}, "static_permittivity": null, "inverse_interface_capacitance_m2_per_F": 0.7, "added_oxide_thickness_A": 0.2, "notes_on_the_results": {"warnings": ["The gate stack's results may be inaccurate because the permittivity varies by 37.8% near the middle of the film. Use a thicker film of one material.", "So high a permittivity rests on a soft mode, and is very sensitive to the lattice and the temperature."]}}, "with_frozen_ions": {"method": "r²SCAN+rVV10, on 5×2 k-points with 0.15 eV of Gaussian smearing. A charged sheet over the film draws in 3×10¹² electrons per cm², and the values come from a straight line through the potential's change in the film. The ions are frozen.", "program": "Our DFT code (PAW, 500 eV)", "known_error": "The permittivity was 5% too high on average, against 36 measured crystals. This inverse capacitance wasn't compared with measurements. A k-mesh twice as fine moved it by up to 0.3 m²/F on ten electrodes. VASP repeated it within 0.5 on five of the six stacks that had a value in both codes.", "errors_from_the_lines_bend_and_any_leak_alone": {"permittivity": 0.05, "inverse_capacitance_m2_per_F": 0.2}, "electronic_permittivity": 5.73, "inverse_interface_capacitance_m2_per_F": 0.4, "added_oxide_thickness_A": 0.1}, "bulk_crystal": {"method": "The dielectric response of the film's bulk crystal in r²SCAN+rVV10, along the film's normal, at 0 K and in a fixed cell", "program": "our DFT code", "known_error": "Against measurements, the electronic value was 5% too high on average (41 crystals). The static one was a median of 5% off (43), but up to 60% too high where a mode is soft, and over three times too high in rutile.", "warnings": ["Some of these results are doubtful; see the notes after them."], "pressure_at_this_lattice_GPa": -0.1, "static_permittivity": 89.1, "electronic_permittivity": 5.72, "notes_on_the_results": {"warnings": ["The static dielectric tensor may be off by 0.3% because a polar mode is soft. Rerun with .accuracy('high') and without any SCF tolerance, then compare the two tensors."]}}, "structure": {"about": "As relaxed above. The first 120 atoms are the film's.", "cell_in_the_plane_A": [[5.88, 0.0], [0.0, 11.804]], "symbols": "Pb Pb Pb Pb O O O O O O O O Zr Zr Zr Zr O O O O Pb Pb Pb Pb O O O O O O O O Zr Zr Zr Zr O O O O Pb Pb Pb Pb O O O O O O O O Zr Zr Zr Zr O O O O Pb Pb Pb Pb O O O O O O O O Zr Zr Zr Zr O O O O Pb Pb Pb Pb O O O O O O O O Zr Zr Zr Zr O O O O Pb Pb Pb Pb O O O O O O O O Zr Zr Zr Zr O O O O Ag Ag Ag Ag Ag Ag Ag Ag Ag Ag Ag Ag Ag Ag Ag Ag Ag Ag Ag Ag Ag Ag Ag Ag Ag Ag Ag Ag Ag Ag Ag Ag Ag Ag Ag Ag Ag Ag Ag Ag", "positions_A": "0.82 1.59 39.10; 4.77 10.05 38.78; 3.76 4.31 39.10; 1.83 7.66 38.78; 1.22 9.86 38.81; 4.61 2.26 38.64; 4.16 7.85 38.81; 1.66 3.64 38.64; 0.30 0.32 37.22; 3.24 5.58 37.22; 0.28 6.12 36.99; 3.22 11.58 36.99; 4.49 7.28 36.86; 1.43 4.41 36.72; 4.37 1.49 36.72; 1.55 10.42 36.86; 5.47 9.18 36.73; 0.03 3.02 36.22; 2.97 2.88 36.22; 2.53 8.52 36.73; 1.26 1.57 34.71; 4.61 10.27 34.74; 4.20 4.33 34.71; 1.67 7.44 34.74; 1.16 10.50 34.79; 4.71 0.98 34.72; 4.10 7.21 34.79; 1.77 4.92 34.72; 0.10 2.90 33.04; 5.62 9.05 32.83; 2.68 8.65 32.83; 3.04 3.00 33.04; 1.42 4.45 32.69; 4.45 7.36 32.70; 1.51 10.34 32.70; 4.36 1.45 32.69; 0.06 5.97 32.53; 3.00 -0.07 32.53; 0.05 0.04 32.31; 2.99 5.86 32.31; 1.18 1.44 30.57; 4.70 10.31 30.72; 4.12 4.46 30.57; 1.76 7.39 30.72; 1.32 9.96 30.64; 4.56 1.84 30.66; 4.26 7.74 30.64; 1.62 4.06 30.66; -0.02 -0.01 28.98; 2.92 5.91 28.98; -0.05 5.86 28.76; 2.89 0.04 28.76; 4.45 7.37 28.60; 1.41 4.44 28.61; 4.35 1.46 28.61; 1.51 10.34 28.60; 5.72 8.96 28.30; 0.22 2.78 28.40; 3.16 3.12 28.40; 2.78 8.74 28.30; 1.22 1.51 26.56; 4.65 10.26 26.55; 4.16 4.39 26.56; 1.71 7.44 26.55; 1.16 10.73 26.55; 4.71 1.17 26.55; 4.10 6.97 26.55; 1.77 4.73 26.55; 0.23 2.77 24.71; 5.73 8.95 24.82; 2.79 8.75 24.82; 3.17 3.13 24.71; 1.41 4.44 24.50; 4.45 7.38 24.51; 1.51 10.33 24.51; 4.35 1.46 24.50; -0.05 5.86 24.33; 2.89 0.04 24.33; -0.03 -0.02 24.11; 2.91 5.92 24.11; 1.20 1.43 22.53; 4.68 10.35 22.36; 4.14 4.47 22.53; 1.74 7.35 22.36; 1.33 9.95 22.47; 4.55 1.86 22.45; 4.27 7.76 22.47; 1.61 4.04 22.45; 0.05 0.04 20.79; 2.99 5.86 20.79; 5.96 5.98 20.61; 3.01 11.72 20.61; 4.46 7.37 20.43; 1.43 4.43 20.42; 4.37 1.47 20.42; 1.52 10.33 20.43; 5.64 9.05 20.20; 0.08 2.91 20.05; 3.02 2.99 20.05; 2.70 8.65 20.20; 1.33 1.59 18.31; 4.61 10.26 18.24; 4.27 4.31 18.31; 1.67 7.45 18.24; 1.26 10.58 18.35; 4.61 1.07 18.36; 4.20 7.12 18.35; 1.67 4.83 18.36; 0.06 2.93 16.71; 5.80 8.90 16.52; 2.86 8.80 16.52; 3.00 2.97 16.71; 1.47 4.47 16.40; 4.43 7.33 16.37; 1.49 10.37 16.37; 4.41 1.43 16.40; 0.01 5.90 16.22; 2.95 11.80 16.22; 0.01 11.81 16.13; 2.95 5.89 16.13; 2.95 11.80 6.00; 4.42 10.33 7.94; 2.95 11.80 9.92; 4.41 10.33 11.89; 2.95 11.81 13.83; 2.95 8.85 6.00; 4.42 7.38 7.94; 2.95 8.85 9.92; 4.42 7.38 11.92; 2.94 8.85 13.86; 2.95 5.90 6.00; 4.42 4.43 7.94; 2.95 5.91 9.92; 4.42 4.43 11.88; 2.95 5.89 13.82; 2.95 2.95 6.00; 4.42 1.47 7.94; 2.95 2.95 9.92; 4.42 1.47 11.90; 2.95 2.95 13.84; 0.01 11.80 6.00; 1.48 10.33 7.94; 0.01 11.80 9.92; 1.48 10.32 11.92; 0.01 11.82 13.82; 0.01 8.85 6.00; 1.48 7.38 7.94; 0.01 8.85 9.92; 1.47 7.38 11.89; 5.88 8.85 13.86; 0.01 5.90 6.00; 1.48 4.43 7.94; 0.01 5.90 9.92; 1.48 4.43 11.90; 0.01 5.89 13.83; 0.01 2.95 6.00; 1.48 1.47 7.94; 0.01 2.95 9.92; 1.48 1.47 11.88; 0.01 2.95 13.84"}, "notes_on_the_results": {"warnings": ["In the film's middle, bonds have changed by 0.05 Å rms and the spacing by −0.0%. So it is no longer quite the named crystal."]}, "run_times": ["structure search with the learned potential PET-MAD and D3 (160 atoms): 813 s on 16 vCPUs (AMD EPYC).", "r²SCAN+rVV10 relaxation of the stack in our DFT code (160 atoms): 820 s on 16 vCPUs (AMD EPYC).", "r²SCAN+rVV10 gating of the stack with frozen ions in our DFT code (160 atoms): 452 s on 32 vCPUs (AMD EPYC).", "r²SCAN+rVV10 gating of the stack with relaxed ions in our DFT code (160 atoms): 3,661 s on 60 vCPUs (Intel Xeon).", "r²SCAN+rVV10 dielectric response of the bulk crystal in our DFT code (40 atoms): 310 s on 32 vCPUs (AMD EPYC)."]}